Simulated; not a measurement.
{"formula": "CoGa2GeO6", "space_group": "C2/c", "property": "magnetic ordering temperature, exchange couplings and magnons", "method": {"name": "r²SCAN+U (U = 2.3 eV on Co) fit to collinear orders' energies, with a classical Monte Carlo", "program": "The DFT code and UppASD 6.0.2", "known_error": "On oxides and fluorides with a U it was mostly too low, and came within a quarter of the measured ordering temperature for 7 of 9 in our first test but only 1 of 11 in a second, where it gave 0.1 to 2 times the measured one, and it was far too high for a ferromagnetic iodide."}, "notes": ["The couplings are from the energies of collinear orders, with the relaxed crystal held. 14 runs were made, in cells of up to 40 atoms. The k-meshes have 24 to 48 points.", "The magnons are from linear spin-wave theory without anisotropy.", "The Curie–Weiss temperature is much rougher than an ordering temperature, and can have the wrong sign where couplings compete.", "A coupling's neighbours are the number of such pairs that an atom of its first site has, on average.", "With the same couplings, quantum spins S would have mean-field and Curie–Weiss temperatures (S + 1)/S times as large as these classical ones.", "With a U the couplings and magnons may still be too strong. Classical spins order too low, which can hide that in the temperature.", "The remaining notes are on the crystal's structure and ground state.", "In our tests on oxides, the gap in r²SCAN with a U missed measured ones by 0.5 eV on average, and was about as often too wide as too narrow.", "r²SCAN+U can choose the wrong magnetic order, or give one to a crystal that really has none."], "values": {"neel_temperature_K": 9.8, "mean_field_temperature_K": 22, "curie_weiss_temperature_K": 16, "model_keeps_the_order": true, "magnon_bandwidth_meV": 7.0, "fastest_magnon_speed_km_per_s": 0.54, "slowest_magnon_speed_km_per_s": 0.32, "mean_spins_with_what_they_induce_μB": {"Co": 3.0}, "chief_couplings": [{"pair": "Co–Co", "distance_Å": 3.0, "neighbours": 2, "spins": "parallel", "J_meV": 2.45}, {"pair": "Co–Co", "distance_Å": 5.79, "neighbours": 2, "spins": "opposed", "J_meV": -0.38}]}, "structure": {"cell": {"a": 9.339, "b": 8.837, "c": 5.157, "beta": 97.81}, "sites": [["Co", "4e", 0, 0.0871, 0.25], ["Ga", "8f", 0.1865, 0.4028, 0.2951], ["Ge", "4e", 0, 0.7348, 0.25], ["O", "8f", 0.1044, 0.2555, 0.0805], ["O", "8f", 0.1147, 0.1035, 0.6321], ["O", "8f", 0.129, 0.4136, 0.63]], "relaxed_in": "r²SCAN+U (U = 2.3 eV on Co)", "starting_structure": "a calculated one from the Alexandria database"}, "ground_state": {"method": "r²SCAN+U", "program": "dft", "energy_above_hull_meV_per_atom": 35, "magnetic_order": "antiferromagnetic"}, "notes_on_the_results": {"notes": ["They are fitted to E = −Σ J e·e over pairs of unit vectors, so a positive J favours parallel spins. There are 5 couplings, out to 6.4 Å, which take in those of longer bonds. Of the couplings, 3 are too small to tell from none, and taken as none. The fit misses the energies by 0.04 meV per spin, where those energies span 5.7 meV per spin.", "All of one atom's couplings add up to: Co +5.66 meV. In such a sum each counts as positive where it favours this order. In the model, parallel spins lie 0.76 meV per spin above this order, with the structure held.", "In the model this order is stable against every small turn, so no spiral, canting or other order lies lower."]}, "run_times": {"this_property": ["r²SCAN+U single point, 12 runs (40 atoms, spin-polarised): from 14 s (24 k-points) to 23 s (30 k-points) on 16 vCPUs (AMD EPYC), summing to 3.8 min.", "r²SCAN+U single point, 2 runs (20 atoms, 48 k-points, spin-polarised): 17 to 33 s each on 4 vCPUs (AMD EPYC).", "UppASD, classical Heisenberg Monte Carlo temperature scan with the model's ground state and spin waves (4 spins and 8 couplings per cell, supercells of some thousands of spins): 18 s on 16 vCPUs (AMD EPYC).", "Together these used 68 vCPU-minutes."]}}